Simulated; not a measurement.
{"title": "On SnF₄(001), one Sn atom takes 3 C₂H₅ in exchange for the surface's halide", "sort": "ligand exchange", "process": "A model of a step in thermal atomic layer etching. Materials and reagents are varied systematically, so this pair needn't be a known or workable etch.", "surface": "SnF₄(001). The reacting atom is one of the top Sn atoms, chosen for its low coordination. It starts with 6 F as neighbours, of which 2 F are terminal.", "notation": "Each energy is that of its equation's right side less the left, so it's negative where energy is released. What isn't in square brackets is a gas.", "series": [{"series": "On fluorides and fluorinated surfaces, a metal atom takes 3 C₂H₅ in exchange for the surface's halide", "what_changes": "the surface", "here": "SnF₄(001)"}, {"series": "On SnF₄(001), one Sn atom takes 3 of an anionic ligand in exchange for the surface's halide", "what_changes": "the ligand", "here": "C₂H₅"}, {"series": "On SnF₄(001), one Sn atom takes one C₂H₅ after another", "what_changes": "their number", "here": 3}], "method": {"slab": "The slab was cut from the crystal, at r²SCAN+rVV10's lattice, as a stoichiometric and nonpolar one whose ending the learned potential PET-MAD chose. Both its sides were relaxed in r²SCAN+rVV10 before its lowest atoms were held. For this record DFT relaxed all but the 40 held atoms of the slab's 150 (Sn₃₀F₁₂₀), in a periodic cell of 12.84 by 12.84 Å at 90° (1.65 nm²) that is 30 Å high.", "dft": "Plane-wave PAW DFT in our DFT code, with a cutoff of 570 eV (around which the plane waves fade out), the Γ point alone, Gaussian smearing of 0.02 eV and a dipole correction. Each gas is one molecule in a box, at the same cutoff. Structures were converged on r²SCAN+rVV10's own forces, to 0.03 eV/Å unless a doubt says otherwise, by our optimiser, in which a learned potential only chooses the next point. Each energy is then a single point with a search for lower electronic states, magnetic ones included. The values in HSE06-D3(BJ), rev-vdW-DF2, RPBE and ωB97M-V are such single points on r²SCAN+rVV10's structures, and not those methods' own minima or saddles. RPBE has no dispersion term, so can put a state that dispersion binds, as it does a large adsorbed molecule, far too high.", "search": "Each changed surface was searched with the potential PET-MAD-S 1.6, learned from r²SCAN without spin, with D3(BJ) added, in 432 to 480 relaxations from random starts, short hot dynamics, ligands placed anew and hops of anions. Only forms in which every ligand is whole and bonded to the reacting atom, and no other metal atom has moved by over 1.6 Å, were counted. Those counts include a deeper search, from new starts and with more moves of anions, for the surface with 2 C₂H₅ on its Sn atom and 2 F fewer, the surface with 3 C₂H₅ on its Sn atom and 3 F fewer and the surface without its Sn atom and 4 F. The vacancy was also searched without the limit on moves, which gained 0.1 eV at most. More starts were then made from these states' forms and their relatives' (with other ligands, or more or fewer, on this slab or a like one), and most were first relaxed and ranked with a second learned potential. Such a start led DFT to the given form of [the surface with 3 C₂H₅ on its Sn atom and 3 F fewer]. This record's counts and times leave out that ranking, and the starts that weren't kept. Molecules' shapes and spins were searched with the learned potential OrbMol-v2. DFT relaxed the lowest one or few of each, and its own lowest is given. A lower form may exist.", "crystal": "The bulk crystal is SnF₄ in the space group I4/mmm, relaxed in r²SCAN+rVV10, with a 6×6×7 mesh of k-points."}, "known_errors": ["This sort missed our check against the temperatures at which chlorosilanes and TiCl₄ begin to etch fluoride powders, which tests only an order. Over 17 cases, the energy of an atom's whole removal from one flat face in r²SCAN+rVV10 put 28 of 38 like pairs (74%) in the measured order, where the mark was 75% and chance gives 50%. Those cases rest on seven slabs, and no other ligand or sort of surface was tested.", "A search with twice the effort and another seed led DFT to a form of one of the changed surfaces over 0.1 eV lower in 11 of 46 repeated cases (by up to 1.33 eV). Those repeats were made without any deeper search. On halides, slabs with 1.5 to 2.1 times the atoms changed 12 cases' energies by 0.076 eV on average (2.1% of their mean size), and by at most 0.22. VASP, on the same structures and where it found the same total moments, changed 26 cases' energies by 0.035 eV on average (1.3% of their mean size), and by at most 0.18. A finer k-mesh changed 24 cases' energies by 0.007 eV on average (0.2% of their mean size), and by at most 0.08.", "With two or more ligands on the atom, one search alone can miss a far lower form. ", "Molecules and crystals passed our check of the changes between like cases, against measured or tabulated enthalpies, which include the vibrations that these energies lack. r²SCAN+rVV10's mean errors, with their shares of the enthalpies' mean size, were 0.17 eV (5%) for 19 sublimations of halides, 0.10 eV (9%) for 13 gaseous dimers and adducts, 0.31 eV (33%) for 9 gas reactions that each exchange two to four F for Cl (half of it from InF₃ alone) and 0.33 eV (35%) for 4 reactions that form gaseous acetylacetonates. In the first two groups its values mostly lie above the enthalpies. On r²SCAN+rVV10's structures the four shares were 4, 8, 50 and 52% in HSE06-D3(BJ); 11, 10, 39 and 46% in rev-vdW-DF2; 43, 42, 41 and 53% in RPBE; 4, 5, 35 and 24% in ωB97M-V.", "Energies are electronic ones, extrapolated to no smearing, with no zero-point, thermal or entropy terms and no spin–orbit coupling. They hold for this slab and coverage, and the slab's size wasn't varied for this case.", "These are differences between minima. No barrier was calculated, nor any decomposition of the ligands, and each gas is the one written molecule, though some would condense or form larger ones."], "values": [{"quantity": "energy to take up the last ligand from its acid", "definition": "[the surface with 2 C₂H₅ on its Sn atom and 2 F fewer] + C₂H₆ → [the surface with 3 C₂H₅ on its Sn atom and 3 F fewer] + HF", "eV": {"r²SCAN+rVV10": 2.03, "HSE06-D3(BJ)": 1.49, "rev-vdW-DF2": 1.23, "ωB97M-V": 1.83}}, {"quantity": "energy for the atom to leave with its ligands", "definition": "[the surface with 3 C₂H₅ on its Sn atom and 3 F fewer] → [the surface without its Sn atom and 4 F] + SnF(C₂H₅)₃", "eV": {"r²SCAN+rVV10": 2.84, "HSE06-D3(BJ)": 2.75, "rev-vdW-DF2": 2.4, "ωB97M-V": 2.66}}, {"quantity": "energy for the atom to leave as its plain halide", "definition": "[the starting surface] → [the surface without its Sn atom and 4 F] + SnF₄", "eV": {"r²SCAN+rVV10": 4.56, "HSE06-D3(BJ)": 4.04, "rev-vdW-DF2": 3.28, "RPBE": 1.47, "ωB97M-V": 4.3}, "agreement": "The 4 methods with dispersion agree on the sign, and span 1.28 eV, or 28% of r²SCAN+rVV10's value. RPBE, without dispersion, has the same sign as r²SCAN+rVV10."}, {"quantity": "energy of the whole removal from this site", "definition": "[the starting surface] + 3 C₂H₆ → [the surface without its Sn atom and 4 F] + SnF(C₂H₅)₃ + 3 HF", "eV": {"r²SCAN+rVV10": 6.8, "HSE06-D3(BJ)": 5.84, "rev-vdW-DF2": 5.24, "RPBE": 3.71, "ωB97M-V": 6.26}, "agreement": "The 4 methods with dispersion agree on the sign, and span 1.56 eV, or 23% of r²SCAN+rVV10's value. RPBE, without dispersion, has the same sign as r²SCAN+rVV10."}, {"quantity": "energy of the whole removal from the bulk crystal", "definition": "[one Sn atom's share of the bulk crystal] + 3 C₂H₆ → SnF(C₂H₅)₃ + 3 HF", "eV": {"r²SCAN+rVV10": 4.37, "HSE06-D3(BJ)": 3.54, "rev-vdW-DF2": 3.43, "RPBE": 2.54, "ωB97M-V": 3.92}, "agreement": "The 4 methods with dispersion agree on the sign, and span 0.94 eV, or 22% of r²SCAN+rVV10's value. RPBE, without dispersion, has the same sign as r²SCAN+rVV10."}, {"quantity": "energy to take up the last ligand from another reagent", "definition": "[the surface with 2 C₂H₅ on its Sn atom and 2 F fewer] + Zn(C₂H₅)₂ → [the surface with 3 C₂H₅ on its Sn atom and 3 F fewer] + ZnF(C₂H₅)", "eV": {"r²SCAN+rVV10": 0.71, "HSE06-D3(BJ)": 0.27, "rev-vdW-DF2": -0.04, "ωB97M-V": 0.57}}, {"quantity": "energy of the whole removal from this site by that reagent", "definition": "[the starting surface] + 3 Zn(C₂H₅)₂ → [the surface without its Sn atom and 4 F] + SnF(C₂H₅)₃ + 3 ZnF(C₂H₅)", "eV": {"r²SCAN+rVV10": 2.84, "HSE06-D3(BJ)": 2.19, "rev-vdW-DF2": 1.44, "RPBE": -0.13, "ωB97M-V": 2.47}, "agreement": "The 4 methods with dispersion agree on the sign, and span 1.40 eV, or 49% of r²SCAN+rVV10's value. RPBE, without dispersion, has the opposite sign to r²SCAN+rVV10."}], "notes": ["In the search for the surface with 2 C₂H₅ on its Sn atom and 2 F fewer, the learned potential met a form 1.48 eV below its own lowest, in which a ligand broke up or bonded to another atom than a metal's, and which DFT didn't calculate. That form was passed over, so the state may be metastable.", "In the search for the surface with 3 C₂H₅ on its Sn atom and 3 F fewer, the learned potential met a form 1.68 eV below the given one, in which a ligand broke up or bonded to another atom than a metal's, and which DFT didn't calculate. That form was passed over, so the state may be metastable.", "With 3 C₂H₅, 1 C₂H₅ lies under the surface, and no way there was calculated. So that state's energy isn't that of binding on top.", "With 3 C₂H₅, a ligand is mainly bonded to a neighbouring Sn atom."], "states": {"about": "All of these are r²SCAN+rVV10's, unless a key names another method. An atom's number is its place in the cell, and a bonded neighbour is any atom within about 1.3 times the sum of the covalent radii. A slab's gap and edges are those of the whole thin slab at its k-points, surface states and underside included, so they aren't the material's own. Where a molecule has no bound empty level, its LUMO is a state of its box. The dipole is the whole cell's, and is positive where its positive end is on top. Numbers differ from state to state. Positions are those of the reacting atom, its ligands and their bonded neighbours, or of the atoms around a vacancy, with the vacuum along +z.", "each": [{"state": "the starting surface", "formula": "Sn₃₀F₁₂₀", "bonded_neighbours_Å": {"Sn13": "F79 1.87, F80 1.89, F78 2.03, F83 2.03, F117 2.03, F92 2.03"}, "bonds_that_tie_it_to_the_surface_Å": {"Sn13": [2.03, 2.03, 2.03, 2.03]}, "bader_charges_e": {"Sn13": 2.87}, "gap_eV": {"r²SCAN+rVV10": 4.47, "HSE06-D3(BJ)": 5.94}, "band_edges_from_the_vacuum_eV": {"r²SCAN+rVV10": {"highest_filled": -11.32, "lowest_empty": -6.85}, "HSE06-D3(BJ)": {"highest_filled": -12.55, "lowest_empty": -6.61}}, "dipole_e_Å": 0.0, "positions_Å": "Sn13 6.42 0.00 15.54; F78 7.06 1.93 15.56; F79 6.42 0.00 17.41; F80 6.42 0.00 13.65; F83 8.35 -0.64 15.56; F92 5.78 -1.93 15.56; F117 4.49 0.64 15.56"}, {"state": "the surface with 2 C₂H₅ on its Sn atom and 2 F fewer", "formula": "Sn₃₀C₄H₁₀F₁₁₈", "other_starts_relaxed_by_dft_lie_higher_by_eV": [0.25, 0.3, 0.31], "bonded_neighbours_Å": {"Sn13": "F79 1.90, F82 2.05, F78 2.11, F91 2.12, C149 2.14, C156 2.52"}, "bonds_that_tie_it_to_the_surface_Å": {"Sn13": [2.05, 2.11, 2.12]}, "ligands'_bonds_to_metal_atoms_Å": ["C₂H₅: C149–Sn13 2.14", "C₂H₅: C156–Sn13 2.52, C156–Sn22 2.15"], "rise_from_its_starting_place_Å": 0.37, "bader_charges_e": {"Sn13": 2.3, "C149": -0.31, "C156": -0.5, "sum over the ligands": -0.31}, "gap_eV": {"r²SCAN+rVV10": 2.57, "HSE06-D3(BJ)": 3.43}, "dipole_e_Å": 0.86}, {"state": "the surface with 3 C₂H₅ on its Sn atom and 3 F fewer", "formula": "Sn₃₀C₆H₁₅F₁₁₇", "other_starts_relaxed_by_dft_lie_higher_by_eV": [0.13, 0.13, 0.14, 0.16], "bonded_neighbours_Å": {"Sn13": "C148 2.09, C162 2.12, F81 2.13, F78 2.25, F90 2.29"}, "bonds_that_tie_it_to_the_surface_Å": {"Sn13": [2.13, 2.25, 2.29]}, "ligands'_bonds_to_metal_atoms_Å": ["C₂H₅: C148–Sn13 2.09", "C₂H₅: C155–Sn13 2.78, C155–Sn22 2.15", "C₂H₅: C162–Sn13 2.12"], "rise_from_its_starting_place_Å": 1.34, "bader_charges_e": {"Sn13": 1.91, "C148": -0.35, "C155": -0.41, "C162": -0.33, "sum over the ligands": -0.48}, "gap_eV": {"r²SCAN+rVV10": 2.45, "HSE06-D3(BJ)": 3.33}, "band_edges_from_the_vacuum_eV": {"r²SCAN+rVV10": {"highest_filled": -8.26, "lowest_empty": -5.81}, "HSE06-D3(BJ)": {"highest_filled": -8.89, "lowest_empty": -5.56}}, "dipole_e_Å": 0.83, "positions_Å": "Sn13 6.87 -0.24 16.88; Sn22 2.48 1.24 15.88; F78 7.11 1.95 16.37; F81 8.97 -0.59 16.82; F90 6.10 -2.38 16.99; C148 6.82 -0.63 14.83; C149 6.19 0.46 14.03; H150 7.87 -0.77 14.57; H151 6.30 -1.58 14.72; H152 6.71 1.39 14.13; H153 5.14 0.61 14.26; H154 6.24 0.16 12.98; C155 4.14 0.26 16.82; C156 3.72 -0.33 18.16; H157 4.44 -0.48 16.07; H158 4.86 1.10 16.89; H159 2.82 -0.93 18.07; H160 4.49 -0.98 18.59; H161 3.50 0.46 18.88; C162 7.04 0.10 18.96; C163 7.39 -1.17 19.72; H164 6.12 0.57 19.30; H165 7.84 0.84 19.01; H166 8.31 -1.63 19.36; H167 6.59 -1.92 19.66; H168 7.53 -0.93 20.78"}, {"state": "C₂H₆", "formula": "C₂H₆", "bonded_neighbours_Å": {"H1": "C2 1.09"}, "bader_charges_e": {"H1": -0.02, "C2": 0.06}}, {"state": "HF", "formula": "HF", "bonded_neighbours_Å": {"H1": "F2 0.92"}}, {"state": "the surface without its Sn atom and 4 F", "formula": "Sn₂₉F₁₁₆", "other_starts_relaxed_by_dft_lie_higher_by_eV": [0.0, 0.07, 0.16], "bonded_neighbours_Å": {"F82": "Sn4 1.90", "F78": "Sn21 1.90", "F77": "Sn10 1.86", "F79": "Sn20 1.90", "Sn21": "F113 1.88, F78 1.90, F114 1.92, F123 2.08, F112 2.10, F143 2.13", "Sn15": "F92 1.86, F93 1.88, F102 2.00, F124 2.01, F91 2.04", "Sn10": "F77 1.86, F70 1.88, F67 2.00, F68 2.01, F69 2.04", "Sn20": "F105 1.89, F79 1.90, F111 2.02, F75 2.03, F99 2.04, F110 2.04"}, "gap_eV": {"r²SCAN+rVV10": 3.42, "HSE06-D3(BJ)": 4.88}, "dipole_e_Å": 0.05, "positions_Å": "Sn10 7.72 16.62 15.20; Sn15 5.11 9.08 15.18; Sn20 5.14 15.41 11.73; Sn21 2.71 14.12 15.61; F77 7.22 15.30 16.40; F78 4.50 13.52 15.63; F79 5.30 15.49 13.62; F82 8.34 12.18 15.63"}, {"state": "SnF(C₂H₅)₃", "formula": "SnC₆H₁₅F", "bonded_neighbours_Å": {"Sn1": "F2 1.96, C10 2.15, C17 2.15, C3 2.15"}, "bader_charges_e": {"Sn1": 1.77, "F2": -0.76, "C3": -0.34, "C10": -0.34, "C17": -0.34}, "homo_lumo_gap_eV": {"r²SCAN+rVV10": 5.87, "HSE06-D3(BJ)": 6.28}, "positions_Å": "Sn1 9.72 9.53 8.51; F2 9.47 8.45 10.12; C3 9.40 8.05 6.98; C4 10.37 6.88 7.13; H5 9.49 8.52 6.00; H6 8.37 7.72 7.08; H7 11.41 7.19 6.98; H8 10.16 6.09 6.40; H9 10.30 6.44 8.12; C10 8.18 11.01 8.76; C11 6.80 10.36 8.87; H12 8.22 11.72 7.93; H13 8.42 11.57 9.67; H14 6.77 9.63 9.69; H15 6.53 9.83 7.96; H16 6.02 11.10 9.07; C17 11.75 10.21 8.79; C18 11.91 10.96 10.11; H19 12.04 10.83 7.94; H20 12.38 9.32 8.76; H21 11.59 10.34 10.95; H22 11.32 11.87 10.13; H23 12.95 11.24 10.29"}, {"state": "SnF₄", "formula": "SnF₄", "bonded_neighbours_Å": {"Sn1": "F5 1.88, F4 1.88, F2 1.88, F3 1.88"}, "bader_charges_e": {"Sn1": 2.72, "F5": -0.68}}, {"state": "Zn(C₂H₅)₂", "formula": "ZnC₄H₁₀", "bonded_neighbours_Å": {"Zn1": "C2 1.93, C9 1.93"}, "bader_charges_e": {"Zn1": 0.78, "C9": -0.31}}, {"state": "ZnF(C₂H₅)", "formula": "ZnC₂H₅F", "bonded_neighbours_Å": {"Zn1": "F2 1.74, C3 1.90"}, "bader_charges_e": {"Zn1": 0.99, "C3": -0.27}}]}, "run_times": ["r²SCAN+rVV10 relaxation in our DFT code, with the learned potential PET-MAD choosing the steps, 19 runs (145 to 168 atoms): 55 to 494 s each on 16 vCPUs (AMD EPYC, AMD EPYC 9755, Intel Xeon).", "r²SCAN+rVV10 single point in our DFT code, with a search for lower electronic states, 19 runs (145 to 168 atoms): 74 to 356 s each on 16 vCPUs (AMD EPYC, AMD EPYC 9755, Intel Xeon).", "search for low forms with the learned potential PET-MAD and D3(BJ), 9 runs (145 to 168 atoms): 1,946 to 8,498 s each on 16 vCPUs (AMD EPYC, Intel Xeon).", "search for low forms with the learned potential PET-MAD and D3(BJ) (150 atoms): 3,029 s on 32 vCPUs (AMD EPYC).", "rev-vdW-DF2 single point in our DFT code, with a search for lower electronic states, 5 runs (145 to 168 atoms): 54 to 216 s each on 16 vCPUs (AMD EPYC, AMD EPYC 9755, Intel Xeon).", "RPBE single point in our DFT code, with a search for lower electronic states, 5 runs (145 to 168 atoms): 41 to 204 s each on 16 vCPUs (AMD EPYC, AMD EPYC 9755, Intel Xeon).", "HSE06-D3(BJ) single point in our DFT code, with a search for lower electronic states, 2 runs (145 to 150 atoms): 19 to 20 s each on one H200.", "ωB97M-V single point in our DFT code, with a search for lower electronic states, 2 runs (145 to 150 atoms): 34 to 40 s each on one H200.", "HSE06-D3(BJ) single point in our DFT code, with a search for lower electronic states, 2 runs (162 to 168 atoms): 22 to 28 s each on one H100.", "ωB97M-V single point in our DFT code, with a search for lower electronic states, 2 runs (162 to 168 atoms): 54 to 63 s each on one H100.", "search for a molecule's low forms with the learned potential OrbMol-v2, 6 runs (2 to 23 atoms): 11 to 60 s each on 8 vCPUs (AMD EPYC, Intel Xeon).", "r²SCAN+rVV10 relaxation of a molecule in our DFT code, with the learned potential OrbMol-v2 choosing the steps, 6 runs (2 to 23 atoms): 12 to 81 s each on 16 vCPUs (AMD EPYC, Intel Xeon).", "r²SCAN+rVV10 single point of a molecule in our DFT code, with a search for lower electronic states, 5 runs (2 to 15 atoms): 32 to 51 s each on 8 vCPUs (AMD EPYC).", "rev-vdW-DF2 single point of a molecule in our DFT code, with a search for lower electronic states, 5 runs (2 to 15 atoms): 18 to 36 s each on 8 vCPUs (AMD EPYC).", "RPBE single point of a molecule in our DFT code, with a search for lower electronic states, 5 runs (2 to 15 atoms): 9 to 18 s each on 8 vCPUs (AMD EPYC).", "HSE06-D3(BJ) single point of a molecule in our DFT code, with a search for lower electronic states, 2 runs (2 to 8 atoms): 19 to 24 s each on 8 vCPUs (AMD EPYC).", "ωB97M-V single point of a molecule in our DFT code, with a search for lower electronic states, 2 runs (2 to 8 atoms): 65 to 66 s each on 8 vCPUs (AMD EPYC).", "r²SCAN+rVV10 single point of a molecule in our DFT code, with a search for lower electronic states (23 atoms): 59 s on 16 vCPUs (AMD EPYC).", "rev-vdW-DF2 single point of a molecule in our DFT code, with a search for lower electronic states (23 atoms): 34 s on 16 vCPUs (Intel Xeon 6975P-C).", "RPBE single point of a molecule in our DFT code, with a search for lower electronic states (23 atoms): 19 s on 16 vCPUs (AMD EPYC).", "HSE06-D3(BJ) single point of a molecule in our DFT code, with a search for lower electronic states (23 atoms): 11 s on one H100.", "ωB97M-V single point of a molecule in our DFT code, with a search for lower electronic states (23 atoms): 22 s on one H100.", "HSE06-D3(BJ) single point of a molecule in our DFT code, with a search for lower electronic states, 3 runs (5 to 15 atoms): 10 to 13 s each on one H200.", "ωB97M-V single point of a molecule in our DFT code, with a search for lower electronic states, 3 runs (5 to 15 atoms): 13 to 20 s each on one H200.", "HSE06-D3(BJ) single point in our DFT code, with a search for lower electronic states (145 atoms): 587 s on 16 vCPUs (Intel Xeon 6975P-C).", "ωB97M-V single point in our DFT code, with a search for lower electronic states (145 atoms): 1,337 s on 16 vCPUs (AMD EPYC).", "r²SCAN+rVV10 single point of the bulk crystal in our DFT code, with a search for lower electronic states (5 atoms): 7 s on 16 vCPUs (AMD EPYC).", "rev-vdW-DF2 single point of the bulk crystal in our DFT code, with a search for lower electronic states (5 atoms): 5 s on 16 vCPUs (AMD EPYC).", "RPBE single point of the bulk crystal in our DFT code, with a search for lower electronic states (5 atoms): 6 s on 16 vCPUs (AMD EPYC).", "HSE06-D3(BJ) single point of the bulk crystal in our DFT code, with a search for lower electronic states (5 atoms): 16 s on one H200.", "ωB97M-V single point of the bulk crystal in our DFT code, with a search for lower electronic states (5 atoms): 18 s on one H100."]}